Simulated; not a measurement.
{"property": "XPS core-level shifts at a defect", "host": "silicon", "formula": "Si", "space_group": "Fd-3m", "defect": "Be on a site of Si", "symbol": "Be_Si(-2)", "charge": -2, "series": ["Core-level shifts of the host's atoms around a guest on a site of Si in silicon"], "method": "Every value is calculated by DFT, and not measured, in the plane-wave PAW program VASP 6.6.1. The cell has 216 sites, on a lattice from r²SCAN in our DFT code, with one mean-value k-point, a cutoff of 320 eV and the PAW files Be_GW and Si_GW. The start is the lowest state of this charge in an earlier search of many sites, shapes and spins, in r²SCAN and HSE06. Its relaxation is in the meta-GGA r²SCAN, as a closed shell. That state's bonds, charges and core levels are used to choose at most three atoms, within 5.5 Å of the defect. On that structure, r²SCAN, the screened hybrid HSE06 and the GGA PBEsol give each one's binding energy as the difference of two total energies (ΔSCF), without and with a whole core hole. Its electron leaves the cell, the valence electrons relax, and the atoms and the other core electrons are held. The hole has no spin, and there is no spin–orbit coupling. Such an energy holds a constant of the PAW file, so only its shift is given, from a reference in the same supercell. Our own code aligns each cell with the perfect one by its far atoms' core levels, and takes out the potential of a charged defect's images, as Kumagai and Oba's point charges (Phys. Rev. B 89, 195205) in the crystal's calculated static permittivity. The warm-ups start from neutral atoms' density, which in a charged cell draws a harmless warning from VASP's mixer (BRMIX).", "definitions": "A positive shift is to a higher binding energy. It's that between two peaks of one sample, with one Fermi level, in the limit of few defects. A defect that moves the Fermi level also moves all the peaks together, which isn't counted. A charged defect's own potential is counted, with no screening by free carriers or by a nearby defect of the other sign. The initial-state part is from the Kohn–Sham core level in the ground state, and the screening part is the rest, which is negative where the electrons screen the hole better than at the reference. The final state is the one that an SCF with a closed shell reached, and there are no satellites, widths or intensities. Few atoms lie beside a dilute defect, so a shift doesn't show that its peak could be seen. A small v is a vacancy.", "lab_check": "This method missed its lab check, whose mark was a mean miss of 25%. On 36 shifts of a host's atom with one or two known bonds changed, r²SCAN's mean miss was 0.63 eV, or 56% of the measured shifts' mean size (59% in HSE06 and 52% in PBEsol). Of the 34 that were measured at 0.3 eV or more, it gave 33 the right sign and 1 almost no shift, but it gave the smaller shift of Si–H in silicon the wrong sign. All are lines of O, C, Si, Ge or As, so no metal's line was checked, and none was measured at a lone defect in a bulk crystal. They are of the same bond at a surface, at an interface or in a film, where its strain, screening and charge differ. Our shift was too large in 13 of the 14 where our defect was charged (mostly O–H), and too small in 15 of the 22 where it was neutral. On 6 shifts between two forms of a guest, mostly in heavily doped or implanted samples, r²SCAN's mean miss was 2.55 eV (89%), with every sign right. Most of that miss is from two shifts in SiO₂ between forms of opposite charge, which it made about 2.5 times too large.", "known_error": "In our tests in r²SCAN, a cell about twice as large moved 35 shifts at 16 charged defects by a mean 0.02 eV (1.5% of their mean size) and at most 0.08, and 12 shifts at 6 neutral ones by a mean 0.04 eV (6%) and at most 0.15, at a deep defect in silicon. A cutoff of 600 eV with harder PAW files for the light elements moved 20 shifts by a mean 0.01 eV (0.7%). Like atoms' core levels in the perfect cells differ by up to 0.04 eV, and mostly by under 0.01, so a shift of under 0.1 eV means little. Searching 47 defects again, with three times the random moves, found a state that was over 0.1 eV lower at 5 of their 154 stable charges (3%), all in oxides.", "notes": ["Be's own line isn't given, as this defect is the reference for Be's other forms in this crystal.", "With one k-point, atoms that should be alike beside a deep defect in silicon can differ in their places and shifts, and the most shifted of them is the one given. ", "In our tests on a few gas molecules, the frozen core of this PAW file for Si made Si 2p shifts about 10% larger than all-electron ΔSCF's in PySCF with bonds to F or Cl, and about 20% with bonds to O."], "lines": [{"line": "Si 2p", "atom": "Si2", "which": "the Si whose bonds the defect changes most, or one of several such, which is on or near a site of its own, 2.2 Å from the nearest part of the defect", "neighbours_in_r²SCAN": "1 Be at 2.21 Å and 3 Si at 2.36 Å", "against": "the line of Si in the perfect crystal", "shift_eV": {"r²SCAN": -1.24, "HSE06": -1.24, "PBEsol": -1.13}, "agreement_between_methods": "The three methods agree on the sign. They span 0.11 eV, or 9% of their mean size.", "parts_in_r²SCAN_eV": {"initial_state": -1.24, "screening": 0.0}, "alignment_and_images_included_in_r²SCAN_eV": -0.45, "reference_sites_in_r²SCAN": [{"neighbours": "4 Si at 2.36 Å"}]}], "structure_in_r²SCAN": {"shape": "One Be lies on a 4-fold site of Si, with 4 Si at 2.21 Å.", "largest_force_eV_per_Å": 0.01, "triplet_above_the_closed_shell_at_this_structure_and_k_point_eV": 0.95, "nearest_and_most_shifted_atoms": {"columns": "atom, x, y and z (Å from the defect's middle), and initial-state shift (eV; Si 2p) from its own site in the perfect crystal, or for one of the defect's own atoms from its reference", "rows": ["Be1 0.000 0.000 0.000 –", "Si2 -1.269 -1.269 -1.286 -1.24", "Si3 -1.268 1.287 1.269 -1.24", "Si4 1.287 -1.269 1.269 -1.24", "Si5 1.277 1.277 -1.277 -1.22", "Si6 -2.686 -2.686 -0.042 -0.65", "Si7 -2.686 0.043 2.686 -0.65", "Si8 0.043 -2.686 2.686 -0.65", "Si9 -0.029 -2.689 -2.699 -0.65", "Si10 -2.689 2.700 0.030 -0.65", "Si11 -2.689 -0.029 -2.699 -0.65", "Si12 2.700 -2.689 0.030 -0.65", "Si13 -0.029 2.700 2.690 -0.65", "Si14 2.700 -0.029 2.690 -0.65", "Si15 2.696 2.696 -0.037 -0.65", "Si16 0.038 2.696 -2.695 -0.65", "Si17 2.696 0.038 -2.695 -0.65"]}, "primitive_cell_Å": ["0.0000 2.7221 -2.7221", "-2.7221 -2.7221 0.0000", "0.0000 2.7221 2.7221"], "supercell_matrix": [[-3, -6, -3], [-3, 0, 3], [-3, 0, -3]], "nearest_image_Å": 16.3}, "run_times": ["r²SCAN relaxation in VASP, with core levels and a triplet's single point (216 atoms): 791 s on 16 vCPUs (AMD EPYC).", "r²SCAN relaxation of the perfect cell in VASP, with core levels and Bader charges (216 atoms): 466 s on 16 vCPUs (AMD EPYC).", "r²SCAN single point in VASP, and its Bader charges in critic2 (216 atoms): 447 s on 16 vCPUs (Intel Xeon).", "r²SCAN single points without a core hole and with each, in VASP, from a semilocal warm-up, 2 runs (216 atoms): 488 to 572 s each on 16 vCPUs (AMD EPYC, Intel Xeon).", "HSE06 single point without a core hole, in VASP, from a semilocal warm-up, 2 runs (216 atoms): 756 to 1,251 s each on 16 vCPUs (AMD EPYC, Intel Xeon).", "HSE06 single point with a core hole, in VASP, from a semilocal warm-up, 2 runs (216 atoms): 870 to 1,171 s each on 16 vCPUs (AMD EPYC).", "PBEsol single points without a core hole and with each, in VASP, from a semilocal warm-up, 2 runs (216 atoms): 297 to 447 s each on 16 vCPUs (AMD EPYC).", "PBEsol single point without a core hole, in VASP, from a semilocal warm-up (216 atoms): 156 s on 16 vCPUs (AMD EPYC)."]}